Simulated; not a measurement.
{"formula": "C9H4Cl3IO", "space_group": "P-1", "property": "electric field gradients and quadrupole couplings", "method": {"name": "r²SCAN+rVV10", "program": "dft", "known_error": "In our tests on 74 crystals, 83 quadrupole couplings of various elements lay typically 10% from the measured ones, and within 25% four times in five, though small ones can be far off."}, "notes": ["The gradients are for atoms at rest. Vzz is the tensor's principal value of largest size. A coupling is the size of eQVzz/h, for the isotope's tabulated quadrupole moment Q (Stone, IAEA, INDC(NDS)-0833, 2021). A site's number counts its element's sites in the structure's order.", "Spin–orbit coupling is left out, which can move the gradients at and beside I. In our tests it moved some heavy elements' by next to nothing, and Bi's in Bi₂Se₃ by over half.", "Our tests had no ²H. Where water or a CH₃, NH₃ or NH₄ group turns, a measured coupling is an average, and can be far smaller.", "The remaining notes are on the crystal's structure and ground state.", "In a crystal of molecules, the gap in r²SCAN+rVV10 was typically 35 to 45% narrower than by G₀W₀ in our tests."], "caution": "Some of these results are doubtful; see the notes after them.", "structure": {"cell": {"a": 4.153, "b": 10.293, "c": 13.052, "alpha": 107.63, "beta": 94.73, "gamma": 88.5}, "sites": [["C", "2i", 0.0041, 0.4173, 0.2301], ["C", "2i", 0.0432, 0.8131, 0.7627], ["C", "2i", 0.1005, 0.674, 0.72], ["C", "2i", 0.1099, 0.1392, 0.1422], ["C", "2i", 0.163, 0.3707, 0.136], ["C", "2i", 0.1999, 0.5952, 0.1198], ["C", "2i", 0.2082, 0.2299, 0.0917], ["C", "2i", 0.3787, 0.6674, 0.2203], ["C", "2i", 0.4742, 0.2739, 0.695], ["H", "2i", 0.0606, 0.3919, 0.8731], ["H", "2i", 0.0373, 0.4752, 0.7331], ["H", "2i", 0.1486, 0.031, 0.1071], ["H", "2i", 0.2633, 0.6331, 0.0546], ["O", "2i", 0.2774, 0.4519, 0.0829], ["I", "2i", 0.2424, 0.1877, 0.5526], ["Cl", "2i", 0.1603, 0.929, 0.7009], ["Cl", "2i", 0.2954, 0.6107, 0.6037], ["Cl", "2i", 0.3752, 0.1683, 0.969]], "relaxed_in": "r²SCAN+rVV10", "starting_structure": "a measured one from the Crystallography Open Database"}, "values": {"sites": {"C1": {"Vzz_1e21_V_per_m2": 1.61, "asymmetry": 0.48}, "C2": {"Vzz_1e21_V_per_m2": 3.03, "asymmetry": 0.7}, "C3": {"Vzz_1e21_V_per_m2": -2.8, "asymmetry": 0.88}, "C4": {"Vzz_1e21_V_per_m2": 2.16, "asymmetry": 0.28}, "C5": {"Vzz_1e21_V_per_m2": -2.87, "asymmetry": 0.35}, "C6": {"Vzz_1e21_V_per_m2": 4.41, "asymmetry": 0.53}, "C7": {"Vzz_1e21_V_per_m2": 3.25, "asymmetry": 0.69}, "C8": {"Vzz_1e21_V_per_m2": -1.88, "asymmetry": 0.29}, "C9": {"Vzz_1e21_V_per_m2": 0.92, "asymmetry": 0.52}, "H1": {"Vzz_1e21_V_per_m2": 2.6, "asymmetry": 0.07, "isotope": "2H", "quadrupole_coupling_size_MHz": 0.18, "highest_NQR_line_MHz": 0.138}, "H2": {"Vzz_1e21_V_per_m2": 2.87, "asymmetry": 0.11, "isotope": "2H", "quadrupole_coupling_size_MHz": 0.199, "highest_NQR_line_MHz": 0.154}, "H3": {"Vzz_1e21_V_per_m2": 2.88, "asymmetry": 0.07, "isotope": "2H", "quadrupole_coupling_size_MHz": 0.199, "highest_NQR_line_MHz": 0.153}, "H4": {"Vzz_1e21_V_per_m2": 2.65, "asymmetry": 0.08, "isotope": "2H", "quadrupole_coupling_size_MHz": 0.183, "highest_NQR_line_MHz": 0.141}, "O": {"Vzz_1e21_V_per_m2": 17.7, "asymmetry": 0.72, "isotope": "17O", "quadrupole_coupling_size_MHz": 10.9, "highest_NQR_line_MHz": 3.03}, "I": {"Vzz_1e21_V_per_m2": 132, "asymmetry": 0.04, "isotope": "127I", "quadrupole_coupling_size_MHz": 2200, "highest_NQR_line_MHz": 660}, "Cl1": {"Vzz_1e21_V_per_m2": 36.0, "asymmetry": 0.16, "Vzz_axis": "towards a neighbouring C", "isotope": "35Cl", "quadrupole_coupling_size_MHz": 71.0, "highest_NQR_line_MHz": 35.7}, "Cl2": {"Vzz_1e21_V_per_m2": 36.6, "asymmetry": 0.14, "Vzz_axis": "towards a neighbouring C", "isotope": "35Cl", "quadrupole_coupling_size_MHz": 72.3, "highest_NQR_line_MHz": 36.3}, "Cl3": {"Vzz_1e21_V_per_m2": 35.8, "asymmetry": 0.14, "Vzz_axis": "towards a neighbouring C", "isotope": "35Cl", "quadrupole_coupling_size_MHz": 70.8, "highest_NQR_line_MHz": 35.5}}}, "ground_state": {"method": "r²SCAN+rVV10", "program": "dft", "energy_above_hull_meV_per_atom": 406, "magnetic_order": "none"}, "notes_on_the_results": {"notes": ["By Löwdin's projections, Cl1's p orbital along the axis of Vzz holds 1.26 electrons, and the two across it 1.93 each on average; Cl2's p orbital along the axis of Vzz holds 1.26 electrons, and the two across it 1.93 each on average; Cl3's p orbital along the axis of Vzz holds 1.26 electrons, and the two across it 1.93 each on average. These counts move charge from anions to cations, so they compare only between sites with like neighbours, and to about 0.03 electron. In our tests such counts followed large changes of a gradient, but not always those of about 10%.", "Where the asymmetry is near 1, Vzz's sign and axis say little.", "The remaining notes are on the crystal's structure and ground state.", "Its volume ends 7% smaller than in the measured structure from which it began. The calculation leaves out thermal and zero-point expansion."]}, "run_times": {"this_property": ["r²SCAN+rVV10 single point with electric field gradients (36 atoms, 90 k-points): 17 s on 16 vCPUs (AMD EPYC).", "r²SCAN+rVV10 single point (36 atoms, 90 k-points): 33 s on 16 vCPUs (AMD EPYC).", "Together these used 13 vCPU-minutes."]}}